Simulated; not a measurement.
{"formula": "Mg3(PO4)2", "space_group": "P2_1/c", "property": "relaxed structure and ground state", "method": {"name": "vdW-DF-cx", "program": "VASP 6.6.1", "in_general": "The crystal is relaxed with density functional theory in VASP, a plane-wave PAW code, using vdW-DF-cx, a nonlocal van der Waals functional, with spin. DFT starts from a learned potential's guess (PET-MAD or PET-OMat) where that lies near the starting structure, and from the starting structure too where the guess goes far. A few collinear magnetic orders are tried wherever a moment survives, and the relaxation keeps the starting symmetry unless such an order lowers it. All this is at 0 K, for perfectly ordered crystals, without zero-point energy, spin–orbit coupling or a Hubbard U. VASP gives the energies, forces and stresses, and our own optimiser moves the atoms and the cell, with the stress corrected for the finite cutoff."}, "structure": {"cell": {"a": 5.112, "b": 8.273, "c": 8.887, "beta": 121.19}, "sites": [["Mg", "2a", 0, 0, 0], ["Mg", "4e", 0.0116, 0.1434, 0.608], ["P", "4e", 0.3377, 0.6952, 0.302], ["O", "4e", 0.1843, 0.6352, 0.7405], ["O", "4e", 0.1914, 0.5751, 0.1454], ["O", "4e", 0.2642, 0.6454, 0.4442], ["O", "4e", 0.3149, 0.1983, 0.123]], "relaxed_in": "vdW-DF-cx", "starting_structure": "a measured one from the Crystallography Open Database", "before_relaxation": {"space_group": "P2_1/c", "cell": {"a": 5.071, "b": 8.282, "c": 8.832, "beta": 120.93}, "sites": [["Mg", "2a", 0, 0, 0], ["Mg", "4e", 0.0175, 0.1432, 0.6095], ["P", "4e", 0.3359, 0.6946, 0.3004], ["O", "4e", 0.1878, 0.6371, 0.7408], ["O", "4e", 0.1914, 0.5759, 0.1455], ["O", "4e", 0.2599, 0.6446, 0.4411], ["O", "4e", 0.3226, 0.1995, 0.1262]]}}, "values": {"volume_Å3_per_atom": 12.36, "density_g_per_cm3": 2.72, "formation_energy_eV_per_atom": -2.705, "band_gap_eV": 5.29, "least_direct_gap_eV": 5.33, "magnetic_order": "none"}, "measured": ["Measured at 296 K: a = 5.071 Å, b = 8.282 Å, c = 8.832 Å and β = 120.93° (Hong et al., Acta Crystallographica C, 2010; COD 2017953). The relaxed volume is 1.1% larger. In the measured cell, the relaxed fractional coordinates put every atom within 0.04 Å of its measured place."], "notes_on_the_results": {"notes": ["Relaxed Mg₃(PO₄)₂: space group P2_1/c, 26 atoms in the primitive cell, 12.36 Å³ per atom, 2.72 g/cm³", "Neighbours: Mg1 has 6 O (2 at 2.05, 2 at 2.15 and 2 at 2.16 Å) [MgO₆ octahedron, angles 81 to 99°]. Mg2 has 5 O at 1.98 to 2.14 Å. P has 4 O (1 at 1.54, 2 at 1.55 and 1 at 1.56 Å). O1, O2, O3 and O4 have 1 P at 1.54 to 1.56 Å and 2 Mg at 1.98 to 2.16 Å. The shortest Mg–Mg distance is 3.02 Å.", "Formation energy: −2.705 eV per atom, from hcp Mg (space group P6_3/mmc), black P (space group Cmce; measured enthalpies usually start from red P or else from white P, which lies higher) and O₂ molecules.", "Magnetism: no moments survive from a start with parallel spins.", "Band gap (vdW-DF-cx): 5.29 eV, indirect, from a point near k = (0, 0, 0.36) to Γ. At their nearest, the two edges' k-points lie 0.30 Å⁻¹ apart. The least direct gap is 5.33 eV, at Γ. Here k is in the reciprocal axes of the conventional cell."]}, "run_times": {"this_calculation": ["VASP, vdW-DF-cx single point, 2 runs (26 atoms): 2.2 min (16 k-points, spin-polarised, light settings) and 2.6 min (60 k-points) on 32 vCPUs (AMD EPYC).", "The learned potential PET-OMat, finite-difference Hessian to precondition DFT's relaxation (26 atoms): 12 s on 4 vCPUs (AMD EPYC).", "VASP, vdW-DF-cx relaxation (26 atoms, 16 k-points, 3 steps): 2.9 min on 32 vCPUs (AMD EPYC).", "VASP, vdW-DF-cx single point with band energies (26 atoms, 36 k-points, bands at 106 k-points): 3.9 min on 32 vCPUs (AMD EPYC).", "Together these used 6.2 vCPU-hours."]}}